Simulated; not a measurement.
{"formula": "Er3NiAl3Ge2", "space_group": "P-62m", "property": "optical response and colour of a metal", "method": {"name": "r²SCAN", "program": "our DFT code", "known_error": "In our tests on 21 metals, its reflectance near 633 nm missed the measured one by 4 percentage points in the median, but by 19 to 28 in copper, TiN and AuAl₂, and in an earlier test by 38 in VN."}, "notes": ["The spectrum is that of independent particles, without local fields or spin–orbit coupling. The free electrons' damping isn't calculated, but taken as 0.1 eV. The transitions between bands are smeared by 0.1 eV, and their lifetimes, which would smooth peaks and dips, are left out.", "A reflectance is a flat surface's at normal incidence, and the colour is that of its mirror reflection in daylight. They and ε are means over polarisations. The film is free-standing and has that mean ε, and the sunlight is AM1.5G. The sphere is far smaller than the wavelength, and a value for a range is a mean over photon energy. The dip is the lowest clear local minimum from 390 to 750 nm, and its place is only rough.", "The 4f electrons of Er are held in the core, so every transition from or to them is missing.", "The lowest plasmon is taken as the first energy at which ε₁ rises through zero with an ε₂ under 2, or under 5 if that zero is sharp. The strongest peak of energy loss can lie far higher. Over 8 eV ε₁ often grazes zero, so the plasmon can be many eV wide, and another zero could have counted. Its energy hasn't been tested against measurement.", "The remaining notes are on the crystal's structure and ground state.", "Er is calculated as trivalent, with its 4f electrons held in the core, so their moment and levels are left out. Its PAW file is pslibrary's, regenerated with an added f projector that was set by agreement with VASP."], "values": {"unscreened_plasma_energy_of_free_electrons_eV": 3.29, "least_unscreened_plasma_energy_over_polarisations_eV": 2.86, "polarisation_of_plasmon_and_onset": "across c", "lowest_plasmon_eV": 15.78, "interband_onset_eV": null, "reflectance_percent": {"450 nm": 52, "550 nm": 48, "633 nm": 51, "650 nm": 52}, "permittivity_at_633_nm": {"ε1": 4.5, "ε2": 19}, "dip_in_reflectance": {"wavelength_nm": 570, "reflectance_percent": 47}, "interband_ε2": {"0.5 eV": 32, "0.75 eV": 8.4, "1 eV": 12, "1.25 eV": 20, "1.5 eV": 23, "2 eV": 18, "3 eV": 17, "5 eV": 9.0}, "colour_CIELAB": {"L*": 75, "a*": 2, "b*": -3, "C*": 3}, "sunlight_absorbed_by_an_opaque_piece_percent": 49, "daylight_through_a_10_nm_film_percent": 23, "width_of_hyperbolic_range_eV": 0.03, "absorption_of_a_small_sphere_in_water_um2_per_um3": {"400 to 700 nm": 11, "700 to 1350 nm": 4.2}, "mean_interband_ε2_from_800_to_2500_nm": 16}, "structure": {"cell": {"a": 6.851, "c": 4.128}, "sites": [["Er", "3f", 0.4034, 0, 0], ["Ni", "1a", 0, 0, 0], ["Al", "3g", 0.7718, 0, 0.5], ["Ge", "2d", "1/3", "2/3", 0.5]], "relaxed_in": "r²SCAN", "starting_structure": "a measured one from the Crystallography Open Database"}, "ground_state": {"method": "r²SCAN", "program": "our DFT code", "energy_above_hull_meV_per_atom": 0, "magnetic_order_without_4f_moments": "none"}, "notes_on_the_results": {"notes": ["The free electrons' plasma energy is 3.29 eV (3.5 across c and 2.9 along c). The plasmon is given for light polarised across c, where the crystal conducts best. That polarisation's ε₁ first rises through zero at 0.88 eV, but with an ε₂ of 13 that is too damped to count as a plasmon. The lowest zero that is sharp, or has little loss, is the plasmon at 15.78 eV.", "Up to 8 eV, the mean ε₂ of the transitions between bands has local peaks of 26 at 1.6 eV and 21 at 2.5 eV. For light polarised across c, the ε₂ of the transitions between bands is already over 1 at 0.3 eV, the lowest energy that is looked at, so no onset is given. A clear window, in which it stays under 1 just above the plasmon, is looked for only where the plasmon lies under 5 eV.", "At 633 nm, by axis, ε is 8.6 + 19i across c and −3.5 + 20i along c. Depending on the polarisation, it reflects 48% across c and 57% along c, a contrast of 9 points.", "The absorption of a small sphere of it in water has no strong, clear peak between 0.5 and 5 eV, but rises to 58 μm² per μm³ by 5 eV. The sphere's plasmon needs ε₁ near −3.5 and a small ε₂.", "From 3.17 eV to 3.49 eV, ε₁ is negative for one polarisation and positive for another, and that is the widest of several such stretches. But to count as hyperbolic it has to be larger in size than ε₂ in both, and no such range is 0.05 eV wide. Within that stretch it comes nearest at 3.32 eV, where ε is −2.2 + 17i across c and 6.3 + 16i along c."]}, "run_times": {"this_property": ["Our DFT code, r²SCAN single point with independent-particle optics (9 atoms, 539 k-points, 70 empty bands): 12 min on 4 vCPUs (AMD EPYC)."]}}